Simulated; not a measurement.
{"formula": "La3NiAlS7", "space_group": "P6_3", "property": "surface energy and band edges", "of": {"face": "(1 0 -1 1)", "terminations": ["S, with S at 0.71 Å and La at 0.84 Å beneath it as cut", "S, with S at 0.11 Å and La at 0.39 Å beneath it as cut"]}, "method": {"name": "r²SCAN on a slab", "program": "dft"}, "notes": ["Those differ slightly, which adds to the error of any difference between the runs, and can by itself fail a check.", "The cut parts a slightly buckled plane of atoms, and a face that ends in the whole plane can have very different values.", "The slab's two sides differ, so its energy and stress are their means, and any pair of numbers is in the order of the terminations.", "The slab is bare and stoichiometric. A learned potential (PET-OMat) chose its cut.", "The remaining notes are on the crystal's structure and ground state.", "r²SCAN can choose the wrong magnetic order, or give one to a crystal that really has none."], "caution": "Some of these results are doubtful; see the notes after them.", "structure": {"cell": {"a": 10.134, "c": 6.13}, "sites": [["La", "6c", 0.1439, 0.3736, 0], ["Ni", "2a", 0, 0, 0.3053], ["Al", "2b", "1/3", "2/3", 0.4229], ["S", "2b", "1/3", "2/3", 0.7846], ["S", "6c", 0.0875, 0.2227, 0.5644], ["S", "6c", 0.0999, 0.579, 0.2793]], "relaxed_in": "r²SCAN", "starting_structure": "a calculated one from the Materials Project", "slab": {"atoms": 96, "thickness_A": 20.1, "surface_cell": {"a": 10.13, "b": 11.84, "gamma": 64.7}}}, "values": {"mean_surface_energy_J_per_m2": null, "ionisation_energy_eV": null, "electron_affinity_eV": null}, "ground_state": {"method": "r²SCAN", "program": "dft", "energy_above_hull_meV_per_atom": 0, "magnetic_order": "antiferromagnetic"}, "notes_on_the_results": {"notes": ["As cut, the slab has an electric field inside, from a polar cut or from charge that passes between its sides, and it wasn't relaxed. Another termination of this face needn't have one. Such a field tilts a slab's levels, and makes its energy depend on its thickness. So its figures are unreliable, and none is given as a value.", "The cut breaks 10.1 La–S (2.89 to 3.06 Å), 2.8 Ni–S (2.46 to 2.53 Å) and 0.9 Al–S (2.22 Å) bonds per nm², besides 2.8 La–S (3.71 Å) contacts, for the two new faces together.", "The remaining notes are on the crystal's structure and ground state.", "Without a U, the gap in r²SCAN of a compound with moments on an open d shell can be several times too narrow."], "on_the_method": {"known_error": "None applies, since it gives no value."}}, "run_times": {"this_property": ["The learned potential PET-OMat, first guess at the structure, which DFT may not use (24 atoms): 16 s on 4 vCPUs (AMD EPYC).", "The learned potential PET-OMat, screening and relaxations of candidate slabs, 6 runs: from 70 s (at most 96 atoms, 1 face) to 6.9 min (at most 96 atoms, 12 faces) on 16 vCPUs, summing to 17 min.", "r²SCAN single point, 26 runs (spin-polarised): from 26 s (24 atoms, 28 k-points) to 7.0 min (24 atoms, 456 k-points) on 16 vCPUs (AMD EPYC), summing to 71 min.", "r²SCAN single point (120 atoms, 24 k-points, spin-polarised, cell with vacuum): 16 min on 32 vCPUs (AMD EPYC).", "r²SCAN single point, 3 runs (24 atoms, spin-polarised): from 33 s (16 k-points) to 71 s (20 k-points) on 4 vCPUs (AMD EPYC), summing to 2.8 min.", "r²SCAN relaxation in a fixed cell, 8 runs (spin-polarised, cell with vacuum): from 90 s (48 atoms, 6 k-points, 6 steps) to 8.3 min (96 atoms, 8 k-points, 7 steps) on 16 vCPUs (AMD EPYC), summing to 28 min.", "r²SCAN single point with band energies, 4 runs (bands at 17 k-points, spin-polarised, cell with vacuum): from 4.8 min (72 atoms, 15 k-points) to 9.3 min (96 atoms, 10 k-points) on 16 vCPUs (AMD EPYC), summing to 28 min.", "r²SCAN single point with band energies (24 atoms, 16 k-points, bands at 1 k-point, spin-polarised): 33 s on 4 vCPUs (AMD EPYC).", "HSE06 single point with band energies (24 atoms, 16 k-points, bands at 2 k-points, spin-polarised): 2.2 min on 16 vCPUs (AMD EPYC).", "HSE06 single point, unfinished (48 atoms, 6 k-points, spin-polarised, cell with vacuum): 5.0 h on 16 vCPUs (AMD EPYC).", "HSE06 single point (48 atoms, 4 k-points, spin-polarised, cell with vacuum): 79 min on 16 vCPUs (AMD EPYC).", "HSE06 single point, 2 runs (72 atoms, spin-polarised, cell with vacuum): 48 min (2 k-points) and 53 min (3 k-points) on 32 vCPUs (AMD EPYC).", "r²SCAN single point, 2 runs (72 atoms, spin-polarised, cell with vacuum): 3.9 min (4 k-points) and 26 min (36 k-points) on 16 vCPUs (AMD EPYC).", "r²SCAN single point, 2 runs (96 atoms, 30 k-points, spin-polarised, cell with vacuum): 1.9 to 2.0 h each on 32 vCPUs (AMD EPYC).", "r²SCAN single point, with its SCF unconverged (96 atoms, 30 k-points, spin-polarised, cell with vacuum): 2.0 h on 32 vCPUs (AMD EPYC).", "r²SCAN single point, out of memory (96 atoms, 30 k-points, spin-polarised, cell with vacuum): 3 s on 32 vCPUs (AMD EPYC).", "Together these used 401 vCPU-hours.", "These runs were for 10 cuts of its faces together."]}}